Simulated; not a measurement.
{"formula": "CrP5O15", "space_group": "P2_1/m", "property": "relaxed structure and formation energy", "method": {"name": "r²SCAN+U+rVV10 (U = 1 eV on Cr)", "program": "dft", "known_error": "On oxides and halides with a U in our tests, it missed measured formation enthalpies by 0.03 eV per atom and volumes by 2% on average. Its competing phases and elements may have used any of our builds. Put on one zero, their energies agreed within 0.13 meV per atom in nine of ten, but about one magnetic run in fifty ended in another state."}, "notes": ["DFT took every step of the relaxation. No distortion of lower symmetry was looked for, except any that an order of spins or orbitals brings, so the crystal may be unstable against one.", "The hull is built from a list of measured and predicted phases of these elements, in the same method. Most of those were relaxed by a learned potential and then loosely by DFT, which in a few left the potential's cell as it was.", "The energies of the metals with a U, and of O₂, F₂ and Cl₂, each have a shift that is fitted to measured formation enthalpies.", "A label such as P1 counts that element's sites, in the structure's order.", "The formation energy is relative to Cr's fitted energy, black P (measured enthalpies usually start from red P or else from white P, which lies higher) and O₂'s fitted energy.", "r²SCAN+U+rVV10 can choose the wrong magnetic order, or give one to a crystal that really has none."], "caution": "Some of these results are doubtful; see the notes after them.", "structure": {"cell": {"a": 5.022, "b": 13.369, "c": 8.662, "beta": 102.58}, "sites": [["Cr", "2a", 0, 0, 0], ["P", "2e", -0.0541, 0.25, 0.5128], ["P", "4f", 0.1658, 0.572, 0.6851], ["P", "4f", 0.5055, 0.6396, 0.9858], ["O", "2e", 0.1291, 0.25, 0.6749], ["O", "2e", 0.5511, 0.25, 0.9646], ["O", "2e", 0.6591, 0.25, 0.5365], ["O", "4f", -0.0196, 0.532, 0.7901], ["O", "4f", 0.0125, 0.16, 0.4089], ["O", "4f", 0.1914, 0.1227, 0.9769], ["O", "4f", 0.286, 0.5011, 0.5931], ["O", "4f", 0.3422, 0.5711, 0.066], ["O", "4f", 0.3976, 0.6392, 0.8011]], "relaxed_in": "r²SCAN+U+rVV10 (U = 1 eV on Cr)", "before_relaxation": {"source": "a calculated one from the Materials Project", "space_group": "P2_1/m", "cell": {"a": 5.091, "b": 13.708, "c": 8.946, "beta": 101.43}, "sites": [["Cr", "2a", 0, 0, 0], ["P", "2e", 0.0454, 0.25, 0.4992], ["P", "4f", 0.1545, 0.5785, 0.688], ["P", "4f", 0.4965, 0.6416, 0.9802], ["O", "2e", 0.2819, 0.25, 0.632], ["O", "2e", 0.5417, 0.25, 0.9622], ["O", "2e", 0.798, 0.25, 0.5691], ["O", "4f", 0.0028, 0.5181, 0.7891], ["O", "4f", 0.0599, 0.1605, 0.3853], ["O", "4f", 0.205, 0.1231, 0.9999], ["O", "4f", 0.2872, 0.5259, 0.5801], ["O", "4f", 0.3411, 0.5736, 0.0633], ["O", "4f", 0.3671, 0.6474, 0.8036]]}}, "values": {"formation_energy_eV_per_atom": -2.095, "energy_above_hull_meV_per_atom": 117, "band_gap_eV": 0.64, "gap_is_direct": true, "least_direct_gap_eV": 0.64, "density_g_per_cm3": 2.61, "volume_Å3_per_atom": 13.51, "magnetic_order": "ferrimagnetic", "kind_of_order_is_decided_in_this_method": false, "net_moment_μB_per_formula_unit": 1.0, "dimensions_of_bonding": 2, "is_polar": false, "nearest_neighbours_Å": {"P–O": 1.45, "Cr–O": 1.85}, "neighbours": {"Cr": "6 O (2 at 1.85, 2 at 1.93 and 2 at 1.94 Å) [CrO₆ octahedron]", "P1, P2 and P3": "4 O at 1.45 to 1.63 Å", "O1, O3 and O7": "1 P at 1.45 to 1.50 Å", "O2, O5 and O9": "2 P at 1.57 to 1.63 Å (132 to 138° apart)", "O4, O6 and O8": "1 P at 1.50 to 1.53 Å and 1 Cr at 1.85 to 1.94 Å (P–O–Cr 127 to 139°)"}, "lowest_mixture_of_other_formulas": [{"formula": "CrP3O9", "space_group": "P2_1/c", "share_of_atoms": 0.619, "formation_energy_eV_per_atom": -2.389, "structure_is_from": "the Materials Project"}, {"formula": "P2O5", "space_group": "Pnma", "share_of_atoms": 0.333, "formation_energy_eV_per_atom": -2.201, "structure_is_from": "the Materials Project"}, {"formula": "O2", "share_of_atoms": 0.048}], "energy_above_that_mixture_meV_per_atom": 117}, "notes_on_the_results": {"notes": ["The crystal's relaxation moved far from the starting structure.", "Through its 6 O, Cr shares corners with 6 P. Through its 4 O, P1 shares corners with 2 P (P–O–P 134°). Through its 4 O, P2 shares corners with 1 Cr and 2 P (P–O–P 132 to 134°). Through its 4 O, P3 shares corners with 2 Cr and 2 P (P–O–P 132 to 138°).", "The strongest bonds, judged by their lengths, form layers, and the shortest contact between those is O–O at 2.85 Å.", "Started from a learned potential's guess instead, DFT ends with 32 of the 42 atoms over 0.15 Å from the places that are given, by up to 0.68 Å for O, in a cell that is strained by up to 4%, and with other spins. That is 101 meV lower for all 42 atoms together, though on another k-mesh.", "No other structure of this formula was found to lie lower.", "The magnetic order is undecided, since the lowest states are too close to rank with confidence.", "Occupations of the d shells' natural orbitals, out of 1 for each spin, with U = 1 eV on Cr: Cr, majority 0.97 × 2, 0.51, 0.37, 0.32 and minority 0.30, 0.27, 0.17, 0.12, 0.11.", "The electrons with a U may settle in several states, and this is the lowest that a search found in this cell.", "The band gap is direct, at Γ. Both edges of the gap belong to the minority spin. The valence bands are as high at the zone-boundary point k = (0.5, 0, −0.5), to within 0.01 eV. The conduction bands are as low at the zone-boundary point k = (0, 0.5, 0), to within 0.01 eV. Here k is in the reciprocal axes of the conventional cell.", "In our tests on oxides of tetravalent or pentavalent Cr, so narrow a gap in r²SCAN with a U was typically a quarter of HSE06's. So it may be several times too narrow, though the only one that we could set against measurement was too wide."]}, "run_times": {"relaxation_and_ground_state": ["The learned potential PET-OMat, first guess at the structure, which DFT may not use (42 atoms): 24 s on 4 vCPUs (Intel Xeon).", "r²SCAN+U+rVV10 single point, 48 runs: from 6 s (42 atoms, 12 k-points, spin-polarised, light settings) to 86 s (42 atoms, 96 k-points, spin-polarised) on 16 vCPUs, summing to 23 min.", "r²SCAN+U+rVV10 search for the lowest filling of the orbitals, 4 runs (42 atoms, 6 k-points, spin-polarised, light settings): 15 to 49 s each on 16 vCPUs, summing to 2.1 min.", "r²SCAN+U+rVV10 relaxation, 16 runs: from 43 s (42 atoms, 40 k-points, 13 steps) to 13 min (84 atoms, 40 k-points, spin-polarised, 15 steps) on 16 vCPUs, summing to 38 min.", "r²SCAN+U+rVV10 single point with band energies, 2 runs (42 atoms, 160 k-points, spin-polarised): 93 s (bands at 154 k-points) and 1.8 min (bands at 51 k-points) on 16 vCPUs (AMD EPYC).", "Together these used 18 vCPU-hours."]}}